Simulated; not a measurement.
{"material": "amorphous SiO₂/largely crystalline HfO₂ with an oxide layer of 50% Ge and 50% Tl", "family": "dipole layers between amorphous silica and largely crystalline hafnia", "design": {"dopant": "Tl", "codopant": "Ge", "share": 50}, "added_cations_1e14_per_cm2": {"Ge": 3.63, "Tl": 3.63}, "method": "Learned potentials made this structure. NEP89 quenched the two films, and PET-MAD relaxed them, and then, with every mass set to 25 u, melted the middle of the stack at 5000 K, held it at 3200 K for 4.5 ps, cooled it to 1400 K in 9 ps and then to 100 K, and relaxed it. r²SCAN at 500 eV (PAW, Γ point, dipole correction) then relaxed it for up to 12 steps, towards 0.12 eV/Å. Atoms tagged 0 stayed where the potentials put them, and those tagged 2 moved as one body. The undoped stacks' and crystalline oxides' values were calculated beforehand in the DFT code, with the same PAW files. A threshold shift is the vacuum step of a blank, which is the same stack with a layer of HfO₂, less this stack's.", "check_against_measurements": "This method missed its check: for six elements, differences between mean shifts were 0.32 V off, where 0.25 was allowed and predicting no change gives 0.44. That supports a large change's direction, and not its size. The other quantities are unchecked. No measured shift was compared for Ge. No measured shift was compared for Tl.", "limits": "There is no silicon channel, gate metal or fixed charge, and the layer was put at the interface by hand. The potentials have no explicit long-range electrostatics. PET-MAD's energies favour large dipoles more than r²SCAN's do, so it probably exaggerates differences between layers. The slab's free faces can set its gap. The melt's height is fixed by an assumed volume for each oxide, which the added thickness mostly repeats.", "note": "This is one small glass. Its step scatters from glass to glass by 0.6 to 1.2 V, depending on the layer, so only the mean of many is a prediction. A state's shares are as the DFT code divides it among the atoms, and another division would give other shares.", "zero_of_the_shifts": "The blank only adds HfO₂ to HfO₂, which should shift nothing, yet its vacuum step lies 0.26 ± 0.05 V from that of the stack with no layer, for an unknown cause. So the zero of these shifts is unsure by about that much, and those from the blank were mostly more negative than the measured ones.", "threshold_shift_of_all_cells_V": {"mean": -0.809, "standard_error": 0.084, "cells": 128, "mean_from_the_stack_with_no_layer": -0.544}, "r2SCAN": {"vacuum_step_hafnia_less_silica_eV": -0.841, "slab_gap_eV": 4.002, "highest_filled_state_shares": {"Si": 0.0, "O": 0.94, "Hf": 0.04, "Ge": 0.01, "Tl": 0.01}, "lowest_empty_state_shares": {"Si": 0.01, "O": 0.37, "Hf": 0.04, "Ge": 0.03, "Tl": 0.55}, "threshold_shift_V": -0.577, "largest_force_left_eV_per_angstrom": 0.103, "dopants": {"Ge": {"effective_coordination_number": 3.97, "oxygen_bond_angstrom": 1.747, "share_of_its_oxygens_on_Si": 0.36, "share_of_its_oxygens_on_Hf": 0.5}, "Tl": {"effective_coordination_number": 4.1, "oxygen_bond_angstrom": 2.754, "share_of_its_oxygens_on_Si": 0.47, "share_of_its_oxygens_on_Hf": 0.58}}, "Si_O_Si_bridges": 44, "oxygens_on_one_Si": 8, "O_O_bonds": 0}, "structure_from_the_learned_potentials": {"cell_angstrom": [10.5, 10.5, 29.0], "elements": "Si O O Si Si Si Si O O Si Si O Si O O O O O O Si O O Si O O O O Si O Si O Si O O O O O O Si O O O Si O Si O Si Si O Si O Si Si O O Si O O O O O O O Si O Si O O O O O O O O O Hf Hf Hf O O O Hf O Hf O Hf O Hf Hf Hf O O O Hf O O Hf Hf O O Hf Hf O O O Hf O O Hf O O Hf O O O O O Hf Hf O O Hf O O Hf O O Hf Hf O O O O O O O O O O O Hf O O O Ge Ge O O O Tl O O Tl O O Ge O O Tl Tl Ge O", "tags": "000110000011010101110110011001011111011101001111100011011110010010101010121212222212222122112112112121211122111211212122112212222111211211211122111111111111111111", "positions_angstrom": [[0.76, 0.581, 5.857], [4.452, 4.374, 8.023], [8.65, 3.185, 6.746], [3.897, 2.333, 11.064], [9.939, 4.717, 10.464], [4.683, 7.5, 6.556], [5.706, 1.906, 5.949], [0.191, 9.733, 6.563], [2.17, 0.05, 5.204], [8.631, 1.666, 6.157], [7.259, 6.082, 10.733], [1.936, 8.051, 9.929], [9.533, 9.768, 7.706], [9.67, 1.571, 13.231], [4.379, 6.017, 5.943], [10.264, 3.294, 11.238], [1.183, 1.844, 6.782], [1.097, 10.448, 11.511], [8.676, 5.434, 11.135], [7.058, 8.574, 12.643], [5.341, 3.475, 5.685], [5.347, 10.011, 9.424], [6.455, 3.596, 11.988], [3.704, 10.429, 7.459], [3.813, 7.754, 7.912], [10.232, 9.751, 14.792], [0.602, 5.817, 10.642], [9.352, 4.511, 7.35], [2.787, 3.875, 6.046], [1.146, 10.337, 15.376], [4.206, 8.718, 5.566], [9.261, 2.083, 11.721], [10.394, 9.965, 9.041], [6.451, 4.289, 13.452], [7.804, 2.751, 11.729], [6.157, 9.552, 11.752], [7.197, 1.58, 5.406], [7.039, 7.149, 11.92], [3.251, 4.322, 9.131], [6.248, 4.809, 10.902], [8.646, 0.603, 7.399], [3.479, 3.833, 10.653], [1.56, 3.396, 6.993], [2.054, 3.38, 8.539], [3.306, 7.387, 9.392], [9.247, 0.69, 10.883], [0.977, 7.38, 11.108], [2.403, 0.216, 12.41], [2.91, 5.849, 9.362], [7.62, 7.162, 7.705], [9.89, 1.242, 5.164], [4.726, 0.668, 8.489], [4.867, 9.329, 10.834], [2.822, 1.77, 12.135], [8.622, 8.436, 7.702], [10.324, 9.959, 10.641], [7.207, 6.753, 9.249], [3.642, 9.892, 11.747], [5.309, 2.468, 11.819], [9.582, 4.357, 8.946], [0.354, 4.46, 6.714], [10.157, 8.37, 11.01], [4.675, 0.869, 5.229], [4.265, 4.461, 6.398], [8.513, 9.263, 12.79], [3.661, 10.243, 5.834], [4.492, 7.796, 10.443], [8.454, 5.859, 7.121], [1.672, 7.255, 12.532], [5.608, 1.663, 7.566], [3.969, 1.557, 9.641], [6.298, 7.531, 6.818], [4.991, 8.581, 20.201], [6.637, 1.6, 23.834], [7.74, 8.746, 19.75], [5.199, 1.599, 22.308], [5.137, 1.562, 17.044], [10.454, 5.094, 22.304], [6.311, 10.348, 22.022], [9.082, 5.093, 23.772], [3.785, 6.854, 21.829], [10.449, 1.598, 22.305], [10.164, 5.094, 20.128], [5.196, 8.6, 22.314], [3.783, 10.352, 21.826], [7.784, 10.347, 23.406], [9.043, 3.339, 21.821], [3.532, 6.828, 19.656], [7.787, 6.847, 23.407], [7.788, 3.344, 23.404], [6.161, 2.522, 15.651], [1.453, 4.528, 16.468], [3.826, 8.604, 23.786], [1.066, 5.076, 18.551], [7.662, 4.802, 19.477], [9.037, 6.849, 21.822], [3.758, 10.258, 19.753], [8.937, 10.387, 19.735], [1.385, 8.599, 23.833], [10.167, 6.834, 18.133], [2.534, 6.849, 23.411], [8.811, 3.196, 19.699], [6.32, 3.347, 22.013], [10.315, 1.56, 20.145], [2.162, 0.19, 18.632], [3.797, 3.503, 19.658], [1.07, 3.346, 22.013], [6.643, 5.095, 23.834], [0.788, 1.56, 18.155], [9.99, 3.306, 18.063], [3.818, 4.791, 17.842], [2.536, 3.346, 23.407], [2.127, 10.45, 14.0], [10.254, 8.538, 20.137], [1.063, 6.848, 22.02], [7.42, 6.823, 18.176], [1.061, 10.35, 22.02], [8.858, 6.79, 19.629], [2.532, 10.35, 23.41], [9.078, 8.599, 23.777], [2.415, 5.172, 20.074], [6.23, 8.534, 18.452], [3.827, 1.599, 23.783], [3.792, 3.345, 21.825], [6.033, 5.208, 18.223], [6.312, 6.85, 22.023], [1.39, 5.096, 23.833], [10.448, 8.599, 22.306], [5.203, 5.096, 22.31], [10.108, 10.263, 18.133], [5.534, 3.13, 18.348], [1.982, 3.053, 18.849], [9.034, 10.349, 21.819], [2.092, 6.851, 18.163], [4.417, 1.622, 20.206], [6.638, 8.598, 23.836], [7.624, 0.496, 14.751], [5.16, 10.34, 18.265], [1.385, 1.602, 23.835], [7.818, 1.496, 19.386], [1.057, 8.632, 18.42], [3.387, 2.287, 16.626], [3.831, 5.098, 23.778], [9.077, 1.594, 23.779], [9.031, 0.044, 13.863], [3.111, 4.016, 16.433], [0.854, 1.262, 16.112], [5.002, 5.183, 20.144], [6.504, 5.189, 16.221], [3.299, 7.888, 14.85], [4.039, 4.471, 14.977], [1.642, 9.17, 16.392], [1.795, 4.921, 13.129], [4.926, 7.034, 18.143], [2.481, 8.581, 19.884], [5.801, 4.102, 15.062], [7.149, 9.053, 16.714], [6.404, 8.434, 14.129], [9.718, 3.469, 15.513], [8.63, 6.997, 15.908], [6.464, 9.78, 15.296], [4.964, 0.02, 15.601]]}, "structure_after_r2SCAN": {"cell_angstrom": [10.5, 10.5, 29.0], "elements": "Si O O Si Si Si Si O O Si Si O Si O O O O O O Si O O Si O O O O Si O Si O Si O O O O O O Si O O O Si O Si O Si Si O Si O Si Si O O Si O O O O O O O Si O Si O O O O O O O O O Hf Hf Hf O O O Hf O Hf O Hf O Hf Hf Hf O O O Hf O O Hf Hf O O Hf Hf O O O Hf O O Hf O O Hf O O O O O Hf Hf O O Hf O O Hf O O Hf Hf O O O O O O O O O O O Hf O O O Ge Ge O O O Tl O O Tl O O Ge O O Tl Tl Ge O", "tags": "000110000011010101110110011001011111011101001111100011011110010010101010121212222212222122112112112121211122111211212122112212222111211211211122111111111111111111", "positions_angstrom": [[0.76, 0.581, 5.857], [4.452, 4.374, 8.023], [8.65, 3.185, 6.746], [3.917, 2.329, 11.067], [9.959, 4.686, 10.465], [4.683, 7.5, 6.556], [5.706, 1.906, 5.949], [0.191, 9.733, 6.563], [2.17, 0.05, 5.204], [8.631, 1.666, 6.157], [7.278, 6.044, 10.717], [1.948, 8.036, 9.913], [9.533, 9.768, 7.706], [9.687, 1.539, 13.183], [4.379, 6.017, 5.943], [10.285, 3.253, 11.213], [1.183, 1.844, 6.782], [1.156, 10.375, 11.472], [8.696, 5.405, 11.138], [7.093, 8.522, 12.615], [5.341, 3.475, 5.685], [5.375, 10.002, 9.383], [6.521, 3.551, 11.922], [3.704, 10.429, 7.459], [3.813, 7.754, 7.912], [10.29, 9.814, 14.822], [0.626, 5.781, 10.628], [9.352, 4.511, 7.35], [2.787, 3.875, 6.046], [1.252, 10.373, 15.319], [4.206, 8.718, 5.566], [9.287, 2.031, 11.671], [10.429, 9.949, 9.015], [6.675, 4.26, 13.37], [7.817, 2.66, 11.574], [6.276, 9.519, 11.658], [7.197, 1.58, 5.406], [7.028, 7.087, 11.915], [3.256, 4.316, 9.133], [6.277, 4.759, 10.837], [8.646, 0.603, 7.399], [3.495, 3.827, 10.65], [1.56, 3.396, 6.993], [2.054, 3.38, 8.539], [3.323, 7.38, 9.393], [9.282, 0.617, 10.87], [0.989, 7.348, 11.086], [2.461, 0.177, 12.364], [2.926, 5.843, 9.369], [7.62, 7.162, 7.705], [9.89, 1.242, 5.164], [4.726, 0.668, 8.489], [4.941, 9.31, 10.8], [2.825, 1.743, 12.098], [8.622, 8.436, 7.702], [10.371, 9.909, 10.615], [7.222, 6.746, 9.247], [3.734, 9.902, 11.709], [5.314, 2.476, 11.85], [9.582, 4.357, 8.946], [0.354, 4.46, 6.714], [10.163, 8.325, 10.964], [4.675, 0.869, 5.229], [4.265, 4.461, 6.398], [8.579, 9.134, 12.84], [3.661, 10.243, 5.834], [4.526, 7.783, 10.423], [8.454, 5.859, 7.121], [1.684, 7.248, 12.504], [5.608, 1.663, 7.566], [3.992, 1.559, 9.641], [6.298, 7.531, 6.818], [5.271, 8.657, 20.122], [6.921, 1.69, 23.759], [8.031, 8.845, 19.635], [5.482, 1.688, 22.233], [5.337, 1.624, 16.976], [10.738, 5.184, 22.229], [6.595, 10.437, 21.946], [9.365, 5.182, 23.697], [4.069, 6.944, 21.754], [10.733, 1.688, 22.23], [10.442, 5.181, 20.049], [5.48, 8.69, 22.239], [4.067, 10.442, 21.751], [8.068, 10.437, 23.331], [9.327, 3.428, 21.746], [3.811, 6.92, 19.583], [8.071, 6.936, 23.332], [8.071, 3.433, 23.329], [6.365, 2.541, 15.58], [1.724, 4.65, 16.388], [4.109, 8.694, 23.711], [1.348, 5.172, 18.478], [7.939, 4.87, 19.384], [9.321, 6.938, 21.747], [4.039, 10.341, 19.684], [9.204, 10.495, 19.671], [1.669, 8.689, 23.758], [10.431, 6.938, 18.068], [2.818, 6.938, 23.336], [9.107, 3.291, 19.625], [6.604, 3.436, 21.938], [10.606, 1.655, 20.066], [2.456, 0.289, 18.552], [4.068, 3.587, 19.588], [1.354, 3.436, 21.938], [6.926, 5.184, 23.759], [1.074, 1.649, 18.079], [10.272, 3.387, 17.972], [4.083, 4.883, 17.758], [2.82, 3.436, 23.332], [2.197, 10.418, 13.943], [10.529, 8.632, 20.075], [1.347, 6.938, 21.945], [7.682, 6.896, 18.108], [1.345, 10.439, 21.945], [9.124, 6.872, 19.552], [2.816, 10.439, 23.335], [9.361, 8.688, 23.702], [2.686, 5.272, 19.995], [6.497, 8.606, 18.372], [4.111, 1.689, 23.708], [4.076, 3.435, 21.75], [6.303, 5.282, 18.139], [6.596, 6.939, 21.948], [1.674, 5.186, 23.758], [10.732, 8.689, 22.231], [5.487, 5.186, 22.234], [10.38, 10.363, 18.08], [5.765, 3.2, 18.253], [2.256, 3.16, 18.773], [9.317, 10.439, 21.744], [2.373, 6.953, 18.075], [4.677, 1.708, 20.122], [6.921, 8.687, 23.761], [7.61, 0.489, 14.596], [5.445, 10.419, 18.205], [1.668, 1.692, 23.76], [8.1, 1.604, 19.325], [1.305, 8.717, 18.388], [3.589, 2.365, 16.566], [4.114, 5.187, 23.703], [9.361, 1.683, 23.704], [9.073, 0.006, 13.828], [3.37, 4.097, 16.36], [1.049, 1.324, 16.033], [5.279, 5.272, 20.057], [6.782, 5.21, 16.138], [3.455, 7.743, 15.249], [4.302, 4.53, 14.905], [1.772, 9.228, 16.347], [2.014, 4.971, 13.061], [5.19, 7.115, 18.051], [2.755, 8.671, 19.817], [6.05, 4.131, 14.993], [7.284, 9.059, 16.559], [6.334, 8.427, 14.054], [10.036, 3.505, 15.412], [8.874, 7.088, 15.804], [6.478, 9.778, 15.198], [5.012, 0.051, 15.574]]}, "run_times": ["melt and quench of 2 cells with the learned potential PET-MAD, 64 runs (162 atoms): 2,270 to 5,699 s each on 4 vCPUs (AMD EPYC, Intel Xeon).", "r²SCAN relaxation, 128 runs (162 atoms): 89 to 699 s each on 16 vCPUs (AMD EPYC, Intel Xeon).", "HSE06 single point, 4 runs (162 atoms): 408 to 1,136 s each on 16 vCPUs (AMD EPYC, Intel Xeon)."]}